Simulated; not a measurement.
{"series": "Core levels of the products of the adsorption of Hf(NMe2)4 on the metals, nitrides and oxides that meet in selective deposition", "what_changes": "the surface", "about": "These values are gathered from the members' own records, and the series may have further members that aren't given here. A pair of members is compared in the methods that have both. The methods disagree on it if two put it in opposite orders, each by more than any stated margin, and it's otherwise too close to tell if one is within that margin. Signs are counted likewise. A percentage is null where the mean size is within the margin. Agreement between methods doesn't show that they're right.", "quantities": [{"quantity": "Hf 4f7/2 binding energy from the Fermi level, in eV", "methods_and_checks": ["Plane-wave PAW DFT in VASP 6.6.1, as the difference of total energies with and without a core hole, corrected on a surface for the hole's periodic images. Each functional takes the same structure, which r²SCAN+rVV10 in our DFT code relaxed, mostly from a learned potential's proposal. Each element's binding energies are tied to one measured line, so the functionals' agreement on their size shows little, and it's their changes between members that test them. The runs have a frozen core, and on our test molecules r²SCAN's 2p shifts of Al, Si, P and S were on average 6 to 7% larger than all-electron PySCF's, by up to 0.6 eV, and some metals' were off by as large a share or more. A small shift whose initial- and final-state parts nearly cancel can be off by a larger one. A member with unlike atoms of an element gives the sort that its note names. Unless the quantity names an element, that atom can be of another element from one member to the next, as the one that binds comes first. Outside metals each face has its own zero, its vacuum level, so a change of binding energy between faces includes that of their potentials, and spectra wouldn't show it as it stands. Members can differ in their site and coverage, and their own records have the known errors."], "members": [{"member": "Mo(110), with half a layer of O in threefold hollows (2×1)", "note": "4f7/2 of Hf in C6H18HfN3, bonded to 3 N, and to 2 O of the surface; its sort is unchecked against measurements", "r²SCAN": 15.57, "RPBE": 15.43, "PBEsol": 15.26}, {"member": "bare W(110)", "note": "4f7/2 of Hf in C8H23HfN4, bonded to 4 N; its sort is unchecked against measurements", "r²SCAN": 15.16, "RPBE": 15.05, "PBEsol": 14.94}, {"member": "TiN(111), with a full layer of O in the places of the next N, and H on one O in three", "note": "4f7/2 of Hf in C8H27HfN4, bonded to 4 N, and to O of the surface; its sort is unchecked against measurements", "r²SCAN": 17.06, "RPBE": 16.86, "PBEsol": 16.7}], "agreement": {"margin": 0.1, "all methods": {"on_each_member's_sign": {"agree": 3, "disagree": 0}, "on_each_pair's_order": {"agree": 3, "disagree": 0}}, "RPBE against r²SCAN": {"on_each_member's_sign": {"agree": 3, "disagree": 0}, "on_each_pair's_order": {"agree": 3, "disagree": 0}, "mean_difference": -0.15, "mean_absolute_difference_as_percent_of_the_mean_size": 0.9, "mean_absolute_difference_in_changes_between_members_as_percent_of_their_mean_size": 4.7}, "PBEsol against r²SCAN": {"on_each_member's_sign": {"agree": 3, "disagree": 0}, "on_each_pair's_order": {"agree": 3, "disagree": 0}, "mean_difference": -0.297, "mean_absolute_difference_as_percent_of_the_mean_size": 1.9, "mean_absolute_difference_in_changes_between_members_as_percent_of_their_mean_size": 7.4}}}, {"quantity": "shift from free Hf(NMe2)4's Hf bonded to 4 N, in eV", "methods_and_checks": ["Plane-wave PAW DFT in VASP 6.6.1, as the difference of total energies with and without a core hole, corrected on a surface for the hole's periodic images. Each functional takes the same structure, which r²SCAN+rVV10 in our DFT code relaxed, mostly from a learned potential's proposal. Each element's binding energies are tied to one measured line, so the functionals' agreement on their size shows little, and it's their changes between members that test them. The runs have a frozen core, and on our test molecules r²SCAN's 2p shifts of Al, Si, P and S were on average 6 to 7% larger than all-electron PySCF's, by up to 0.6 eV, and some metals' were off by as large a share or more. A small shift whose initial- and final-state parts nearly cancel can be off by a larger one. A member with unlike atoms of an element gives the sort that its note names. Unless the quantity names an element, that atom can be of another element from one member to the next, as the one that binds comes first. Outside metals each face has its own zero, its vacuum level, so a change of binding energy between faces includes that of their potentials, and spectra wouldn't show it as it stands. Members can differ in their site and coverage, and their own records have the known errors."], "members": [{"member": "Mo(110), with half a layer of O in threefold hollows (2×1)", "note": "4f7/2 of Hf in C6H18HfN3, bonded to 3 N, and to 2 O of the surface; counted from free Hf(NMe2)4's Hf bonded to 4 N; its sort is unchecked against measurements", "r²SCAN": 0.47, "RPBE": 0.33, "PBEsol": 0.5}, {"member": "bare W(110)", "note": "4f7/2 of Hf in C8H23HfN4, bonded to 4 N; counted from free Hf(NMe2)4's Hf bonded to 4 N; its sort is unchecked against measurements", "r²SCAN": -0.12, "RPBE": -0.27, "PBEsol": -0.06}, {"member": "TiN(111), with a full layer of O in the places of the next N, and H on one O in three", "note": "4f7/2 of Hf in C8H27HfN4, bonded to 4 N, and to O of the surface; counted from free Hf(NMe2)4's Hf bonded to 4 N; its sort is unchecked against measurements", "r²SCAN": 0.35, "RPBE": 0.2, "PBEsol": 0.34}, {"member": "hydroxylated monoclinic HfO₂(-111), with 2.3 terminal OH and 2.3 bridging OH per nm²", "note": "4f7/2 of Hf in C6H18HfN3, bonded to 3 N, and to 2 O of the surface; counted from free Hf(NMe2)4's Hf bonded to 4 N; its sort is unchecked against measurements", "r²SCAN": 0.39, "HSE06": 0.38, "PBEsol": 0.36}], "agreement": {"margin": 0.1, "all methods": {"on_each_member's_sign": {"agree": 3, "disagree": 0, "too_close_to_tell": 1}, "on_each_pair's_order": {"agree": 4, "disagree": 0, "too_close_to_tell": 2}}, "PBEsol against r²SCAN": {"on_each_member's_sign": {"agree": 3, "disagree": 0, "too_close_to_tell": 1}, "on_each_pair's_order": {"agree": 4, "disagree": 0, "too_close_to_tell": 2}, "mean_difference": 0.0125, "mean_absolute_difference_as_percent_of_the_mean_size": 9.8, "mean_absolute_difference_in_changes_between_members_as_percent_of_their_mean_size": 17.1}, "RPBE against r²SCAN": {"on_each_member's_sign": {"agree": 3, "disagree": 0}, "on_each_pair's_order": {"agree": 3, "disagree": 0}, "mean_difference": -0.147, "mean_absolute_difference_as_percent_of_the_mean_size": 46.8, "mean_absolute_difference_in_changes_between_members_as_percent_of_their_mean_size": 1.7}}}, {"quantity": "N 1s binding energy from the Fermi level, in eV", "methods_and_checks": ["Plane-wave PAW DFT in VASP 6.6.1, as the difference of total energies with and without a core hole, corrected on a surface for the hole's periodic images. Each functional takes the same structure, which r²SCAN+rVV10 in our DFT code relaxed, mostly from a learned potential's proposal. Each element's binding energies are tied to one measured line, so the functionals' agreement on their size shows little, and it's their changes between members that test them. The runs have a frozen core, and on our test molecules r²SCAN's 2p shifts of Al, Si, P and S were on average 6 to 7% larger than all-electron PySCF's, by up to 0.6 eV, and some metals' were off by as large a share or more. A small shift whose initial- and final-state parts nearly cancel can be off by a larger one. A member with unlike atoms of an element gives the sort that its note names. Unless the quantity names an element, that atom can be of another element from one member to the next, as the one that binds comes first. Outside metals each face has its own zero, its vacuum level, so a change of binding energy between faces includes that of their potentials, and spectra wouldn't show it as it stands. Members can differ in their site and coverage, and their own records have the known errors."], "members": [{"member": "Mo(110), with half a layer of O in threefold hollows (2×1)", "note": "1s of N in C2H6N, bonded to 2 C, and to 2 Mo of the surface; its sort is unchecked against measurements", "r²SCAN": 398.22, "RPBE": 398.3, "PBEsol": 398.47}, {"member": "bare W(110)", "note": "1s of N in C8H23HfN4, bonded to 2 C and Hf, and to W of the surface; its sort is unchecked against measurements", "r²SCAN": 398.82, "RPBE": 398.85, "PBEsol": 398.99}, {"member": "TiN(111), with a full layer of O in the places of the next N, and H on one O in three", "note": "1s of N in C8H27HfN4, bonded to H, 2 C and Hf; its own record has a doubt; its sort is unchecked against measurements. With a hole in every cell the work function is under 2 eV, so the species probably draws too many electrons.", "r²SCAN": 400.98, "RPBE": 400.96, "PBEsol": 400.95}], "agreement": {"margin": 0.1, "all methods": {"on_each_member's_sign": {"agree": 3, "disagree": 0}, "on_each_pair's_order": {"agree": 3, "disagree": 0}}, "RPBE against r²SCAN": {"on_each_member's_sign": {"agree": 3, "disagree": 0}, "on_each_pair's_order": {"agree": 3, "disagree": 0}, "mean_difference": 0.03, "mean_absolute_difference_as_percent_of_the_mean_size": 0.0, "mean_absolute_difference_in_changes_between_members_as_percent_of_their_mean_size": 3.6}, "PBEsol against r²SCAN": {"on_each_member's_sign": {"agree": 3, "disagree": 0}, "on_each_pair's_order": {"agree": 3, "disagree": 0}, "mean_difference": 0.13, "mean_absolute_difference_as_percent_of_the_mean_size": 0.0, "mean_absolute_difference_in_changes_between_members_as_percent_of_their_mean_size": 10.1}}}, {"quantity": "shift from free Hf(NMe2)4's N bonded to 2 C and Hf, in eV", "methods_and_checks": ["Plane-wave PAW DFT in VASP 6.6.1, as the difference of total energies with and without a core hole, corrected on a surface for the hole's periodic images. Each functional takes the same structure, which r²SCAN+rVV10 in our DFT code relaxed, mostly from a learned potential's proposal. Each element's binding energies are tied to one measured line, so the functionals' agreement on their size shows little, and it's their changes between members that test them. The runs have a frozen core, and on our test molecules r²SCAN's 2p shifts of Al, Si, P and S were on average 6 to 7% larger than all-electron PySCF's, by up to 0.6 eV, and some metals' were off by as large a share or more. A small shift whose initial- and final-state parts nearly cancel can be off by a larger one. A member with unlike atoms of an element gives the sort that its note names. Unless the quantity names an element, that atom can be of another element from one member to the next, as the one that binds comes first. Outside metals each face has its own zero, its vacuum level, so a change of binding energy between faces includes that of their potentials, and spectra wouldn't show it as it stands. Members can differ in their site and coverage, and their own records have the known errors."], "members": [{"member": "Mo(110), with half a layer of O in threefold hollows (2×1)", "note": "1s of N in C2H6N, bonded to 2 C, and to 2 Mo of the surface; counted from free Hf(NMe2)4's N bonded to 2 C and Hf; its sort is unchecked against measurements", "r²SCAN": 0.36, "RPBE": 0.3, "PBEsol": 0.5}, {"member": "bare W(110)", "note": "1s of N in C8H23HfN4, bonded to 2 C and Hf, and to W of the surface; counted from free Hf(NMe2)4's N bonded to 2 C and Hf; its sort is unchecked against measurements", "r²SCAN": 0.78, "RPBE": 0.63, "PBEsol": 0.77}, {"member": "TiN(111), with a full layer of O in the places of the next N, and H on one O in three", "note": "1s of N in C8H27HfN4, bonded to H, 2 C and Hf; counted from free Hf(NMe2)4's N bonded to 2 C and Hf; its own record has a doubt; its sort is unchecked against measurements. With a hole in every cell the work function is under 2 eV, so the species probably draws too many electrons.", "r²SCAN": 1.5, "RPBE": 1.41, "PBEsol": 1.38}, {"member": "hydroxylated monoclinic HfO₂(-111), with 2.3 terminal OH and 2.3 bridging OH per nm²", "note": "1s of N in C6H18HfN3, bonded to 2 C and Hf, and to Hf of the surface; counted from free Hf(NMe2)4's N bonded to 2 C and Hf; its sort is unchecked against measurements", "r²SCAN": 0.1, "HSE06": 0.16, "PBEsol": 0.07}], "agreement": {"margin": 0.1, "all methods": {"on_each_member's_sign": {"agree": 3, "disagree": 0, "too_close_to_tell": 1}, "on_each_pair's_order": {"agree": 6, "disagree": 0}}, "PBEsol against r²SCAN": {"on_each_member's_sign": {"agree": 3, "disagree": 0, "too_close_to_tell": 1}, "on_each_pair's_order": {"agree": 6, "disagree": 0}, "mean_difference": -0.005, "mean_absolute_difference_as_percent_of_the_mean_size": 10.9, "mean_absolute_difference_in_changes_between_members_as_percent_of_their_mean_size": 17.3}, "RPBE against r²SCAN": {"on_each_member's_sign": {"agree": 3, "disagree": 0}, "on_each_pair's_order": {"agree": 3, "disagree": 0}, "mean_difference": -0.1, "mean_absolute_difference_as_percent_of_the_mean_size": 11.4, "mean_absolute_difference_in_changes_between_members_as_percent_of_their_mean_size": 7.9}}}, {"quantity": "C 1s binding energy from the Fermi level, in eV", "methods_and_checks": ["Plane-wave PAW DFT in VASP 6.6.1, as the difference of total energies with and without a core hole, corrected on a surface for the hole's periodic images. Each functional takes the same structure, which r²SCAN+rVV10 in our DFT code relaxed, mostly from a learned potential's proposal. Each element's binding energies are tied to one measured line, so the functionals' agreement on their size shows little, and it's their changes between members that test them. The runs have a frozen core, and on our test molecules r²SCAN's 2p shifts of Al, Si, P and S were on average 6 to 7% larger than all-electron PySCF's, by up to 0.6 eV, and some metals' were off by as large a share or more. A small shift whose initial- and final-state parts nearly cancel can be off by a larger one. A member with unlike atoms of an element gives the sort that its note names. Unless the quantity names an element, that atom can be of another element from one member to the next, as the one that binds comes first. Outside metals each face has its own zero, its vacuum level, so a change of binding energy between faces includes that of their potentials, and spectra wouldn't show it as it stands. Members can differ in their site and coverage, and their own records have the known errors."], "members": [{"member": "Mo(110), with half a layer of O in threefold hollows (2×1)", "note": "1s of C in C2H6N, bonded to 3 H and N; its sort is unchecked against measurements", "r²SCAN": 285.21, "RPBE": 285.22, "PBEsol": 285.17}, {"member": "bare W(110)", "note": "1s of C in C8H23HfN4, bonded to 2 H and N, and to 3 W of the surface; its sort is unchecked against measurements", "r²SCAN": 285.46, "RPBE": 285.47, "PBEsol": 285.55}, {"member": "TiN(111), with a full layer of O in the places of the next N, and H on one O in three", "note": "1s of C in C8H27HfN4, bonded to 3 H and N; its own record has a doubt; its sort is unchecked against measurements. With a hole in every cell the work function is under 2 eV, so the species probably draws too many electrons.", "r²SCAN": 287.33, "RPBE": 287.2, "PBEsol": 287.14}], "agreement": {"margin": 0.1, "all methods": {"on_each_member's_sign": {"agree": 3, "disagree": 0}, "on_each_pair's_order": {"agree": 3, "disagree": 0}}, "RPBE against r²SCAN": {"on_each_member's_sign": {"agree": 3, "disagree": 0}, "on_each_pair's_order": {"agree": 3, "disagree": 0}, "mean_difference": -0.0367, "mean_absolute_difference_as_percent_of_the_mean_size": 0.0, "mean_absolute_difference_in_changes_between_members_as_percent_of_their_mean_size": 6.6}, "PBEsol against r²SCAN": {"on_each_member's_sign": {"agree": 3, "disagree": 0}, "on_each_pair's_order": {"agree": 3, "disagree": 0}, "mean_difference": -0.0467, "mean_absolute_difference_as_percent_of_the_mean_size": 0.0, "mean_absolute_difference_in_changes_between_members_as_percent_of_their_mean_size": 13.2}}}, {"quantity": "shift from free Hf(NMe2)4's C bonded to 3 H and N, in eV", "methods_and_checks": ["Plane-wave PAW DFT in VASP 6.6.1, as the difference of total energies with and without a core hole, corrected on a surface for the hole's periodic images. Each functional takes the same structure, which r²SCAN+rVV10 in our DFT code relaxed, mostly from a learned potential's proposal. Each element's binding energies are tied to one measured line, so the functionals' agreement on their size shows little, and it's their changes between members that test them. The runs have a frozen core, and on our test molecules r²SCAN's 2p shifts of Al, Si, P and S were on average 6 to 7% larger than all-electron PySCF's, by up to 0.6 eV, and some metals' were off by as large a share or more. A small shift whose initial- and final-state parts nearly cancel can be off by a larger one. A member with unlike atoms of an element gives the sort that its note names. Unless the quantity names an element, that atom can be of another element from one member to the next, as the one that binds comes first. Outside metals each face has its own zero, its vacuum level, so a change of binding energy between faces includes that of their potentials, and spectra wouldn't show it as it stands. Members can differ in their site and coverage, and their own records have the known errors."], "members": [{"member": "Mo(110), with half a layer of O in threefold hollows (2×1)", "note": "1s of C in C2H6N, bonded to 3 H and N; counted from free Hf(NMe2)4's C bonded to 3 H and N (the mean of 8 such atoms, at 290.92 eV in r²SCAN, which lie from 290.85 to 290.98); its sort is unchecked against measurements", "r²SCAN": -0.61, "RPBE": -0.72, "PBEsol": -0.57}, {"member": "bare W(110)", "note": "1s of C in C8H23HfN4, bonded to 2 H and N, and to 3 W of the surface; counted from free Hf(NMe2)4's C bonded to 3 H and N (the mean of 8 such atoms, at 290.92 eV in r²SCAN, which lie from 290.85 to 290.98); its sort is unchecked against measurements", "r²SCAN": -0.54, "RPBE": -0.69, "PBEsol": -0.43}, {"member": "TiN(111), with a full layer of O in the places of the next N, and H on one O in three", "note": "1s of C in C8H27HfN4, bonded to 3 H and N; counted from free Hf(NMe2)4's C bonded to 3 H and N (the mean of 8 such atoms, at 290.92 eV in r²SCAN, which lie from 290.85 to 290.98); its own record has a doubt; its sort is unchecked against measurements. With a hole in every cell the work function is under 2 eV, so the species probably draws too many electrons.", "r²SCAN": -0.11, "RPBE": -0.29, "PBEsol": -0.2}, {"member": "hydroxylated monoclinic HfO₂(-111), with 2.3 terminal OH and 2.3 bridging OH per nm²", "note": "1s of C in C6H18HfN3, bonded to 3 H and N; counted from free Hf(NMe2)4's C bonded to 3 H and N (the mean of 8 such atoms, at 290.92 eV in r²SCAN, which lie from 290.85 to 290.98); its sort is unchecked against measurements", "r²SCAN": -0.29, "HSE06": -0.28, "PBEsol": -0.29}], "agreement": {"margin": 0.1, "all methods": {"on_each_member's_sign": {"agree": 4, "disagree": 0}, "on_each_pair's_order": {"agree": 4, "disagree": 0, "too_close_to_tell": 2}}, "PBEsol against r²SCAN": {"on_each_member's_sign": {"agree": 4, "disagree": 0}, "on_each_pair's_order": {"agree": 4, "disagree": 0, "too_close_to_tell": 2}, "mean_difference": 0.015, "mean_absolute_difference_as_percent_of_the_mean_size": 15.5, "mean_absolute_difference_in_changes_between_members_as_percent_of_their_mean_size": 36.6}, "RPBE against r²SCAN": {"on_each_member's_sign": {"agree": 3, "disagree": 0}, "on_each_pair's_order": {"agree": 2, "disagree": 0, "too_close_to_tell": 1}, "mean_difference": -0.147, "mean_absolute_difference_as_percent_of_the_mean_size": 34.9, "mean_absolute_difference_in_changes_between_members_as_percent_of_their_mean_size": 14.0}}}, {"quantity": "shift from the substrate's own line, of a surface atom that the species has changed, in eV", "methods_and_checks": ["Plane-wave PAW DFT in VASP 6.6.1, as the difference of total energies with and without a core hole, corrected on a surface for the hole's periodic images. Each functional takes the same structure, which r²SCAN+rVV10 in our DFT code relaxed, mostly from a learned potential's proposal. Each element's binding energies are tied to one measured line, so the functionals' agreement on their size shows little, and it's their changes between members that test them. The runs have a frozen core, and on our test molecules r²SCAN's 2p shifts of Al, Si, P and S were on average 6 to 7% larger than all-electron PySCF's, by up to 0.6 eV, and some metals' were off by as large a share or more. A small shift whose initial- and final-state parts nearly cancel can be off by a larger one. A member with unlike atoms of an element gives the sort that its note names. Unless the quantity names an element, that atom can be of another element from one member to the next, as the one that binds comes first. Outside metals each face has its own zero, its vacuum level, so a change of binding energy between faces includes that of their potentials, and spectra wouldn't show it as it stands. Members can differ in their site and coverage, and their own records have the known errors."], "members": [{"member": "Mo(110), with half a layer of O in threefold hollows (2×1)", "note": "3d5/2 of surface Mo bonded to O and 10 Mo, and to N of the species; its sort is unchecked against measurements", "r²SCAN": 0.12, "RPBE": 0.08, "PBEsol": 0.09}, {"member": "bare W(110)", "note": "4f7/2 of surface W bonded to 10 W, and to N and C of the species; its sort is unchecked against measurements", "r²SCAN": 0.03, "RPBE": 0.02, "PBEsol": 0.02}, {"member": "hydroxylated monoclinic HfO₂(-111), with 2.3 terminal OH and 2.3 bridging OH per nm²", "note": "4f7/2 of surface Hf bonded to 6 O, and to N of the species; its sort is unchecked against measurements", "r²SCAN": -0.03, "HSE06": 0.0, "PBEsol": -0.06}], "agreement": {"margin": 0.1, "all methods": {"on_each_member's_sign": {"agree": 0, "disagree": 0, "too_close_to_tell": 3}, "on_each_pair's_order": {"agree": 1, "disagree": 0, "too_close_to_tell": 2}}, "PBEsol against r²SCAN": {"on_each_member's_sign": {"agree": 0, "disagree": 0, "too_close_to_tell": 3}, "on_each_pair's_order": {"agree": 1, "disagree": 0, "too_close_to_tell": 2}, "mean_difference": -0.0233, "mean_absolute_difference_as_percent_of_the_mean_size": null, "mean_absolute_difference_in_changes_between_members_as_percent_of_their_mean_size": null}, "RPBE against r²SCAN": {"on_each_member's_sign": {"agree": 0, "disagree": 0, "too_close_to_tell": 2}, "on_each_pair's_order": {"agree": 0, "disagree": 0, "too_close_to_tell": 1}, "mean_difference": -0.025, "mean_absolute_difference_as_percent_of_the_mean_size": null, "mean_absolute_difference_in_changes_between_members_as_percent_of_their_mean_size": null}}}]}